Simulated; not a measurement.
{"formula": "CaMoO4", "space_group": "I4_1/a", "property": "the thermal expansion, the Grüneisen parameter, and the volume and bulk modulus when warm", "method": {"name": "quasi-harmonic phonons, starting from the crystal as relaxed in r²SCAN", "program": "The DFT code; the learned potential PET-OMAD; the learned potential PET-MAD; the learned potential PET-OMat", "settings": {"functional": "PBEsol", "axes": true}, "run_in": "PBEsol", "by_quantity": ["bulk modulus: PBEsol, Reuss's bound at 300 K, on the crystal relaxed again in that", "Grüneisen parameter: PBEsol, quasi-harmonic to first order, at 300 K, on the crystal relaxed again in that", "heat capacity: PBEsol, quasi-harmonic to first order, at constant pressure, with the electrons' part, if any, at 300 K, on the crystal relaxed again in that", "linear thermal expansion: PBEsol, quasi-harmonic to first order, at 300 K, on the crystal relaxed again in that; a mean over directions", "mean linear thermal expansion: PBEsol, quasi-harmonic to first order, on the crystal relaxed again in that; a mean over directions"], "in_general": "Phonons at a few wavevectors are calculated with the crystal pulled and pushed, after relaxing it in the chosen functional. Grüneisen's relation gives the expansion, at the volume of 0 K. Further anharmonicity and magnetic disorder are left out. For 50 simple crystals at 300 K, PBEsol and r²SCAN were typically 5–10% off measurement, and one time in ten a quarter off (Adachi, 2009; Corruccini and Gniewek, 1961; others). The DFT code gives the forces and stresses. Our own scripts take the compliance and the phonons by finite differences, and sum over the modes. Learned potentials, on structures that they relaxed, usually guide the choice of wavevectors and swelling.", "caveats": ["Learned potentials only chose its wavevectors and screened its stability.", "Here the full approximation takes each frequency as a straight line in the strain. In our test on seven cubic crystals, a fifth to a third of its rise over the first-order value came from that simplification.", "This first-order formula was chosen here over the full quasi-harmonic one because it matched measured expansions better, and this crystal may have been among those compared."]}, "caution": "Some of these results are doubtful; see the notes after them.", "structure": {"origin_choice": 2, "cell": {"a": 5.226, "c": 11.383}, "sites": [["Ca", "4a", 0, 0.25, 0.125], ["Mo", "4b", 0, 0.25, 0.625], ["O", "16f", 0.1506, 0.0075, 0.7097]], "relaxed_in": "r²SCAN", "starting_structure": "a measured one from the Crystallography Open Database"}, "values": {"mean_linear_thermal_expansion_at_300_K_by_PBEsol_in_10⁻⁶/K": 13.6, "mean_linear_thermal_expansion_from_300_to_1000_K_by_PBEsol_in_10⁻⁶/K": 14.9, "mean_Grüneisen_parameter_at_300_K_by_PBEsol": 1.3, "thermal_pressure_coefficient_at_300_K_by_PBEsol_in_MPa/K": 3.19, "Reuss_bulk_modulus_at_300_K_by_PBEsol_in_GPa": "75.8 (and 81.2 at 0 K without vibrations)", "heat_capacity_at_constant_pressure_at_300_K_by_PBEsol_in_J/(K·mol_of_atoms)": 19.3, "volume_at_300_K_with_vibrations_by_PBEsol_in_Å³_per_atom": "12.97 (and 12.76 without them)", "mean_linear_thermal_expansion_at_300_K_in_the_full_quasi-harmonic_approximation_by_PBEsol_in_10⁻⁶/K": 14.6, "share_of_the_positive_part_of_the_expansion_at_300_K_that_modes_with_a_negative_Grüneisen_parameter_cancel_by_PBEsol_in_%": 2, "thermal_expansion_along_a_at_300_K_by_PBEsol_in_10⁻⁶/K": 12.2, "thermal_expansion_along_b_at_300_K_by_PBEsol_in_10⁻⁶/K": 12.2, "thermal_expansion_along_c_at_300_K_by_PBEsol_in_10⁻⁶/K": 16.3, "lowest_thermal_expansion_in_any_direction_at_300_K_by_PBEsol_in_10⁻⁶/K": 12.2, "highest_thermal_expansion_in_any_direction_at_300_K_by_PBEsol_in_10⁻⁶/K": 16.3}, "notes_on_the_results": {"notes": ["Thermal expansion, quasi-harmonic to first order, in the DFT code with PBEsol, after relaxing the crystal again in that method, to 12.76 Å³ per atom. The phonons are frozen waves at one special wavevector, in a supercell of 24 atoms, with the crystal pulled and pushed by up to 0.8%. As a check, another set that samples the zone more coarsely (one special wavevector, in a supercell of 24 atoms) gives a mean coefficient of 13.3 × 10⁻⁶/K and a mean Grüneisen parameter of 1.28. Along an axis the two sets differ by up to 2.8. Both sets were chosen by the learned potentials PET-OMAD and PET-MAD, which give 16.1 and 11.2 × 10⁻⁶/K for the mean coefficient, on structures that the potentials relaxed and DFT didn't.", "At 300 K the mean linear coefficient is 13.6 × 10⁻⁶/K: 12.2 across c and 16.3 along c. The mean coefficient is 11.9 at 200 K, 14.3 at 400 K, 14.7 at 500 K, 15.1 at 700 K and 15.3 at 1000 K, and averages 14.9 from 300 to 1000 K. By 1300 K its length along an axis has changed by over 1.7%, beyond which this first-order theory isn't trusted. At face value, and if the crystal stays solid, it gives 15.4 at 1300 K. The modes and the stiffness are kept as at 0 K, so a real crystal's coefficient usually rises further when hot. At 100 K these wavevectors give 7.3, which may be far off, since they stand poorly for the lowest modes.", "At 300 K the coefficient is the mean Grüneisen parameter, 1.30, times the heat capacity, 2.45 J/(K cm³), over three times the bulk modulus, 78.4 GPa by Reuss's bound, all at the volume that zero-point motion gives at 0 K. The first two multiply to the thermal pressure coefficient, by which the pressure rises at fixed volume: 3.19 MPa/K. The full quasi-harmonic approximation, which lets the crystal soften as it swells, gives 14.6 × 10⁻⁶/K, and in insulators tends to overshoot. Here the full approximation takes each frequency as a straight line in the strain. In our test on seven cubic crystals, a fifth to a third of its rise over the first-order value came from that simplification.", "The lowest third of the modes, at 140 cm⁻¹ on average and with 34% of their kinetic energy on O, have a Grüneisen parameter of 1.68, and add 7.4 × 10⁻⁶/K to the mean coefficient. For the middle third (276 cm⁻¹, 79% on O) those are 1.24 and 4.9, and for the highest (682 cm⁻¹, 87% on O) 0.63 and 1.3. In the coarser set of wavevectors the parameters differ from these by up to 0.15, and the frequencies by up to 6%. Modes with a negative Grüneisen parameter cancel 2% of what the rest adds. In the coarser set that share is 0%.", "If the cell were held, the thermal pressure would grow by 3.22 across c and 3.15 along c, in MPa/K. The compliances that turn that into strain, at the volume of 0 K, are S₁₁ + S₁₂ = 6.14, S₁₃ = −2.39 and S₃₃ = 10.0 per TPa.", "Zero-point motion changes the static crystal's volume by +0.83%, and warming to 300 K by a further +0.77%, which makes 12.97 Å³ per atom. That takes the bulk modulus from the static crystal's 81.2 GPa to 75.8. The heat capacity at 300 K is 19.0 J/(K·mol of atoms) at constant volume, and 19.3 at constant pressure.", "The calculated modes' frequencies follow, in cm⁻¹ at the volume of 0 K, with each one's Grüneisen parameter under an even pressure in brackets. At q = (1/2, 0, 1/2): 70 (−0.61), 85 (1.96), 101 (2.13), 125 (1.26), 131 (1.95), 131 (0.59), 158 (1.42), 158 (1.99), 166 (2.53), 167 (2.43), 189 (2.87), 197 (1.79), 198 (0.06), 209 (1.63), 214 (1.70), 230 (1.88), 238 (2.52), 273 (1.49), 275 (0.52), 305 (0.80), 315 (1.21), 345 (1.05), 347 (1.27), 368 (0.64), 385 (0.92), 397 (0.95), 397 (1.00), 406 (0.87), 769 (0.24), 775 (0.25), 791 (0.25), 799 (0.24), 820 (0.30), 876 (0.22), 881 (0.26), 892 (0.29). Here q is in the reciprocal axes of the conventional cell.", "In DFT the crystal is stable at the wavevectors that were calculated, near the volume that zero-point motion gives it, and hasn't been tested elsewhere. It is stable throughout the zone in the learned potentials PET-OMAD, PET-MAD and PET-OMat, on structures that the potentials relaxed and DFT didn't. Left out are defects, melting and other changes of phase, and any anharmonicity beyond the modes' shift with strain."], "on_the_method": {"caveats": ["The modes and the stiffness are kept as at 0 K, so a real crystal's coefficient usually rises further when hot. At 100 K these wavevectors give 7.3, which may be far off, since they stand poorly for the lowest modes."]}}, "run_times": {"this_calculation": ["PBEsol single point, 110 runs: from 3 s (12 atoms, 144 k-points) to 41 s (24 atoms, 60 k-points) on 4 vCPUs, summing to 48 min.", "PBEsol relaxation (12 atoms, 75 k-points, 6 steps): 10 s on 4 vCPUs (Intel Xeon).", "The learned potential PET-OMAD, relaxation, and quasi-harmonic phonons in supercells (12-atom unit cell): 1.8 min on 4 vCPUs (AMD EPYC).", "The learned potential PET-MAD, relaxation, and quasi-harmonic phonons in supercells (12-atom unit cell): 2.4 min on 4 vCPUs (AMD EPYC).", "The learned potential PET-OMat, relaxation, and quasi-harmonic phonons in supercells (12-atom unit cell): 1.8 min on 4 vCPUs (AMD EPYC).", "Together these used 3.6 vCPU-hours."]}}